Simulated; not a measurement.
{"formula": "V2CP", "space_group": "P6_3/mmc", "property": "electric field gradients and quadrupole couplings", "method": {"name": "r²SCAN", "program": "dft", "known_error": "In our tests on 74 crystals, 83 quadrupole couplings of various elements lay typically 10% from the measured ones, and within 25% four times in five, though small ones can be far off."}, "notes": ["The gradients are for atoms at rest. Vzz is the tensor's principal value of largest size. A coupling is the size of eQVzz/h, for the isotope's tabulated quadrupole moment Q (Stone, IAEA, INDC(NDS)-0833, 2021)."], "caution": "Some of these results are doubtful; see the notes after them.", "structure": {"cell": {"a": 3.068, "c": 10.817}, "sites": [["V", "4f", "1/3", "2/3", 0.5984], ["C", "2a", 0, 0, 0], ["P", "2c", "1/3", "2/3", 0.25]], "relaxed_in": "r²SCAN", "starting_structure": "a calculated one from the Materials Project"}, "values": {"sites": {"V": {"Vzz_1e21_V_per_m2": 0.84, "asymmetry": 0.0, "Vzz_axis": "along c", "isotope": "51V", "quadrupole_coupling_size_MHz": 1.05, "highest_NQR_line_MHz": 0.226}, "C": {"Vzz_1e21_V_per_m2": 0.39, "asymmetry": 0.0}, "P": {"Vzz_1e21_V_per_m2": -3.34, "asymmetry": 0.0}}}, "ground_state": {"method": "r²SCAN", "program": "dft", "energy_above_hull_meV_per_atom": 0, "magnetic_order": "none"}, "notes_on_the_results": {"notes": ["By Löwdin's projections, V's d orbitals hold 3.95 electrons, and dxy + dx²−y² − (dxz + dyz)/2 − dz² is +0.06, with z along the axis of Vzz. These counts move charge from anions to cations, so they compare only between sites with like neighbours, and to about 0.03 electron. A positive imbalance makes Vzz more positive, but uneven p orbitals, which aren't counted, often outweigh it.", "At C and P, a coarser mesh of k-points may change the gradient by up to a quarter, or by 0.04 × 10²¹ V/m² where it is small."]}, "run_times": {"this_property": ["r²SCAN single point with electric field gradients (8 atoms, 5,832 k-points): 6 s on 16 vCPUs (AMD EPYC).", "r²SCAN single point with electric field gradients (8 atoms, 2,646 k-points): 10 s on 4 vCPUs (AMD EPYC).", "r²SCAN single point (8 atoms, 1,280 k-points): 8 s on 4 vCPUs (AMD EPYC).", "Together these used 2.8 vCPU-minutes."]}}